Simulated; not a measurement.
{"formula": "CsTlZnBr4", "space_group": "P2_1/m", "property": "spin–orbit splittings at the band edges", "method": {"name": "r²SCAN with spin–orbit coupling", "program": "dft", "known_error": "In our tests on 11 semiconductors with no atom heavier than tellurium, r²SCAN's split-off energies were typically 5% under the measured ones (in Carrier and Wei, arXiv:cond-mat/0403409), while its gaps are usually too narrow, and its spin splittings have had only one test against measurement (Sakano et al., arXiv:1205.3005)."}, "notes": ["The bands, and so the gap, were made self-consistent with spin–orbit coupling, with no atom moved.", "The crystal has an inversion, which with time reversal keeps every level twofold, so no band's spins are split.", "Coordinates of k are in the reciprocal axes of the conventional cell.", "The remaining notes are on the crystal's structure and ground state.", "Without spin–orbit coupling, the gap in r²SCAN+rVV10 of a halide of Tl or Pb is typically about 10% too narrow.", "With spin–orbit coupling a gap in r²SCAN+rVV10 is usually too narrow, so it needn't be nearer the real one than the gap without."], "values": {"r²SCAN_gap_without_the_coupling_eV": 4.0, "r²SCAN_gap_with_the_coupling_eV": 3.6, "valence_top_at": "zone-boundary point k = (0.5, 0, 0)", "conduction_bottom_at": "near k = (0.5, 0.29, 0)", "valence_spin_splitting_meV": 0, "valence_spin_splitting_coefficient_α_eV_Å": 0, "conduction_spin_splitting_meV": 0, "conduction_spin_splitting_coefficient_α_eV_Å": 0}, "structure": {"cell": {"a": 6.661, "b": 7.456, "c": 10.356, "beta": 112.98}, "sites": [["Cs", "2e", 0.1719, 0.25, 0.4051], ["Tl", "2e", 0.3107, 0.25, 0.9712], ["Zn", "2e", 0.6691, 0.25, 0.7874], ["Br", "2e", 0.8702, 0.25, 0.0387], ["Br", "2e", 0.8922, 0.25, 0.6548], ["Br", "4f", 0.442, 0.5119, 0.7308]], "relaxed_in": "r²SCAN+rVV10", "starting_structure": "a calculated one from the Alexandria database"}, "ground_state": {"method": "r²SCAN+rVV10", "program": "dft", "energy_above_hull_meV_per_atom": 0, "magnetic_order": "none"}, "notes_on_the_results": {"notes": ["Without the coupling, neither edge is a threefold level that lies clear of the other bands, so no split-off energy is given."]}, "run_times": {"this_property": ["r²SCAN single point (14 atoms, 24 k-points): 14 s on 4 vCPUs (Intel Xeon).", "r²SCAN single point (14 atoms, 90 k-points): 7 s on 16 vCPUs (AMD EPYC).", "r²SCAN single point with band energies, 3 runs (14 atoms, 24 k-points): from 6 s (bands at 43 k-points) to 8 s (bands at 77 k-points) on 16 vCPUs (AMD EPYC), summing to 21 s.", "r²SCAN+SOC single point with band energies (14 atoms, 24 k-points, with a search for the band edges over many further k-points): 14 s on 16 vCPUs (AMD EPYC).", "Together these used 12 vCPU-minutes."]}}